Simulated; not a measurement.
{"material": "amorphous SiO₂/largely crystalline HfO₂ with an oxide layer of 50% Mo and 50% Pr", "family": "dipole layers between amorphous silica and largely crystalline hafnia", "design": {"dopant": "Pr", "codopant": "Mo", "share": 50}, "added_cations_1e14_per_cm2": {"Mo": 3.63, "Pr": 3.63}, "method": "Learned potentials made this structure. NEP89 quenched the two films, and PET-MAD relaxed them, and then, with every mass set to 25 u, melted the middle of the stack at 5000 K, held it at 3200 K for 4.5 ps, cooled it to 1400 K in 9 ps and then to 100 K, and relaxed it. r²SCAN in our DFT code at 500 eV (PAW, Γ point, dipole correction) then relaxed it for up to 12 steps, towards 0.12 eV/Å. Atoms tagged 0 stayed where the potentials put them, and those tagged 2 moved as one body. The undoped stacks' and crystalline oxides' values were calculated beforehand in our DFT code, with the same PAW files. A threshold shift is the vacuum step of a blank, which is the same stack with a layer of HfO₂, less this stack's. The learned potential is poor for open 4f shells, so it melted La in place of Pr, and only the DFT relaxation tells the two apart. There Pr is trivalent, with its 4f electrons held in the core, so their levels are left out of the gap.", "check_against_measurements": "This method missed its check: for six elements, differences between mean shifts were 0.32 V off, where 0.25 was allowed and predicting no change gives 0.44. That supports a large change's direction, and not its size. The other quantities are unchecked. No measured shift was compared for Mo. No measured shift was compared for Pr.", "limits": "There is no silicon channel, gate metal or fixed charge, and the layer was put at the interface by hand. The potentials have no explicit long-range electrostatics. PET-MAD's energies favour large dipoles more than r²SCAN's do, so it probably exaggerates differences between layers. The slab's free faces can set its gap. The melt's height is fixed by an assumed volume for each oxide, which the added thickness mostly repeats.", "note": "This is one small glass. Its step scatters from glass to glass by 0.6 to 1.2 V, depending on the layer, so only the mean of many is a prediction. A state's shares are as our DFT code divides it among the atoms, and another division would give other shares.", "caution": "Some of these results are doubtful; see the notes after them.", "zero_of_the_shifts": "The blank only adds HfO₂ to HfO₂, which should shift nothing, yet its vacuum step lies 0.26 ± 0.05 V from that of the stack with no layer, for an unknown cause. So the zero of these shifts is unsure by about that much, and those from the blank were mostly more negative than the measured ones.", "threshold_shift_of_all_cells_V": {"mean": -0.447, "standard_error": 0.077, "cells": 127, "mean_from_the_stack_with_no_layer": -0.185}, "r2SCAN": {"vacuum_step_hafnia_less_silica_eV": -2.125, "slab_gap_eV": 2.602, "highest_filled_state_shares": {"Si": 0.04, "O": 0.95, "Hf": 0.0, "Pr": 0.0, "Mo": 0.0}, "lowest_empty_state_shares": {"Si": 0.01, "O": 0.38, "Hf": 0.0, "Pr": 0.02, "Mo": 0.58}, "threshold_shift_V": 0.721, "largest_force_left_eV_per_angstrom": 0.117, "dopants": {"Mo": {"effective_coordination_number": 4.22, "oxygen_bond_angstrom": 1.803, "share_of_its_oxygens_on_Si": 0.26, "share_of_its_oxygens_on_Hf": 0.21}, "Pr": {"effective_coordination_number": 5.64, "oxygen_bond_angstrom": 2.424, "share_of_its_oxygens_on_Si": 0.19, "share_of_its_oxygens_on_Hf": 0.38}}, "Si_O_Si_bridges": 46, "oxygens_on_one_Si": 5, "O_O_bonds": 0}, "structure_from_the_learned_potentials": {"cell_angstrom": [10.5, 10.5, 30.0], "elements": "Si O Si O O Si Si O Si O O O O Si O Si O O O O Si O Si O O Si Si Si O O O O Si O O Si O O O Si O O O Si O Si O O O O O O O Si Si O O O O O O O Si Si Si O Si O O Si O O O Hf O O O Hf Hf O Hf O O O O O O O O O O Hf O O O Hf O O O Hf O O O O O Hf O O O Hf O Hf O Hf Hf O Hf O O O O O Hf Hf O Hf Hf O O O Hf O Hf Hf O O Hf O O O Hf O Hf Hf O Pr O O O O Pr Mo O O Mo O Mo O O O O O Pr O Mo Pr O O O O", "tags": "00001100011011111111101000011110101011010100110101001100111000000000110012211121221212212221111111212211222122122122121112221111221221122122211111111111111111111111111111", "positions_angstrom": [[4.75, 7.036, 8.589], [2.42, 5.132, 5.843], [0.911, 1.338, 6.108], [9.968, 1.146, 5.339], [8.199, 0.714, 11.888], [7.225, 5.553, 9.23], [4.015, 5.354, 6.221], [6.361, 6.863, 8.799], [9.177, 10.267, 5.772], [10.221, 7.961, 9.829], [5.697, 0.432, 11.894], [8.077, 5.046, 7.942], [1.787, 3.461, 12.872], [4.288, 0.605, 11.062], [6.08, 4.508, 9.635], [0.102, 8.1, 11.424], [10.308, 9.64, 11.892], [9.672, 7.035, 12.242], [4.55, 0.63, 9.401], [2.118, 8.833, 9.254], [1.954, 4.676, 9.356], [4.184, 5.686, 7.83], [2.932, 8.383, 10.59], [8.884, 2.545, 8.054], [4.571, 6.675, 5.432], [6.017, 2.934, 6.196], [1.333, 4.062, 6.436], [6.718, 1.592, 11.33], [1.72, 7.783, 11.565], [7.596, 5.381, 13.12], [3.626, 9.613, 11.29], [9.097, 10.41, 7.412], [0.525, 3.423, 11.847], [2.568, 8.235, 5.452], [2.62, 1.566, 14.628], [8.727, 3.839, 7.08], [1.74, 9.123, 15.114], [7.051, 1.326, 9.712], [7.56, 3.459, 5.991], [8.817, 5.65, 12.023], [10.188, 4.301, 6.443], [5.162, 2.499, 10.858], [1.618, 2.688, 5.602], [0.97, 7.788, 8.804], [1.509, 6.228, 9.045], [9.72, 0.558, 11.351], [4.386, 8.223, 7.528], [10.473, 1.888, 11.922], [6.209, 0.022, 7.448], [9.846, 0.611, 9.772], [0.701, 8.116, 7.27], [10.209, 9.089, 5.251], [0.912, 3.94, 10.368], [2.98, 2.397, 13.232], [6.171, 10.5, 5.818], [0.667, 1.459, 7.708], [8.193, 5.737, 10.525], [3.403, 4.418, 10.061], [4.048, 7.304, 10.038], [5.818, 1.536, 5.356], [7.659, 10.104, 5.242], [1.819, 3.884, 7.958], [4.148, 8.184, 5.906], [5.887, 1.155, 8.557], [1.2, 8.951, 5.966], [4.926, 4.071, 5.803], [9.696, 1.158, 8.298], [5.078, 9.391, 5.316], [9.811, 4.401, 12.291], [4.883, 4.052, 10.599], [1.77, 10.483, 5.978], [5.759, 2.565, 7.766], [6.748, 7.659, 21.092], [4.323, 2.458, 24.334], [0.323, 9.462, 22.746], [6.678, 4.268, 21.011], [3.903, 2.434, 18.873], [5.498, 9.457, 20.681], [6.989, 7.708, 23.231], [2.829, 7.667, 17.407], [4.325, 5.957, 24.333], [3.18, 0.709, 24.756], [4.197, 0.461, 20.322], [5.622, 7.706, 24.703], [5.652, 8.754, 16.43], [0.325, 5.96, 22.745], [5.573, 9.46, 22.747], [8.278, 8.014, 17.216], [0.37, 4.208, 24.7], [8.099, 2.458, 22.942], [8.101, 5.958, 22.94], [2.716, 4.193, 19.171], [9.127, 5.999, 19.094], [9.386, 4.21, 20.85], [9.436, 0.733, 20.887], [5.342, 5.918, 20.617], [6.557, 3.204, 14.933], [1.471, 0.72, 21.029], [8.429, 4.208, 24.753], [0.035, 5.928, 20.652], [5.57, 2.459, 22.747], [3.181, 7.709, 24.755], [6.62, 2.493, 19.092], [1.447, 7.687, 21.126], [0.32, 2.457, 22.743], [9.574, 2.457, 24.33], [3.178, 4.209, 24.758], [4.156, 4.134, 20.701], [5.62, 4.207, 24.703], [9.577, 9.457, 24.334], [6.715, 0.724, 21.043], [9.574, 5.957, 24.331], [0.373, 0.709, 24.703], [7.974, 4.199, 19.322], [1.738, 4.208, 23.23], [2.851, 9.459, 22.943], [2.526, 0.841, 19.141], [5.573, 5.958, 22.746], [4.24, 7.904, 20.604], [9.462, 7.727, 20.898], [1.344, 6.03, 19.081], [8.431, 0.71, 24.758], [4.325, 9.458, 24.332], [6.988, 0.708, 23.232], [8.093, 4.375, 17.223], [0.094, 9.502, 20.654], [8.038, 7.708, 19.428], [9.191, 9.482, 19.14], [2.848, 2.459, 22.945], [2.852, 5.957, 22.944], [5.26, 2.414, 20.514], [5.621, 0.71, 24.705], [1.737, 0.708, 23.228], [2.621, 7.588, 19.443], [3.904, 5.968, 19.143], [8.1, 9.459, 22.95], [1.74, 7.708, 23.229], [4.315, 3.135, 13.828], [8.431, 7.705, 24.757], [0.372, 7.71, 24.702], [6.987, 4.208, 23.229], [1.403, 2.494, 19.136], [8.012, 0.761, 19.362], [0.039, 2.494, 20.638], [9.573, 3.373, 14.978], [4.236, 2.481, 16.284], [9.122, 2.453, 19.079], [0.485, 4.111, 17.293], [1.595, 9.404, 19.151], [3.144, 1.452, 11.933], [0.534, 7.912, 16.896], [6.053, 4.365, 13.612], [3.474, 4.38, 17.143], [7.514, 0.543, 17.233], [9.649, 4.526, 16.308], [5.136, 4.813, 12.039], [1.334, 0.26, 15.567], [6.638, 9.36, 19.059], [1.45, 4.248, 21.022], [2.639, 0.801, 17.068], [6.534, 6.057, 18.983], [0.214, 10.289, 16.869], [8.284, 1.594, 14.175], [7.066, 2.786, 12.446], [7.288, 9.374, 16.552], [4.717, 6.418, 16.968], [5.364, 5.55, 14.709], [0.087, 0.809, 14.467], [9.99, 6.187, 15.724], [7.816, 9.701, 14.927]]}, "structure_after_r2SCAN": {"cell_angstrom": [10.5, 10.5, 30.0], "elements": "Si O Si O O Si Si O Si O O O O Si O Si O O O O Si O Si O O Si Si Si O O O O Si O O Si O O O Si O O O Si O Si O O O O O O O Si Si O O O O O O O Si Si Si O Si O O Si O O O Hf O O O Hf Hf O Hf O O O O O O O O O O Hf O O O Hf O O O Hf O O O O O Hf O O O Hf O Hf O Hf Hf O Hf O O O O O Hf Hf O Hf Hf O O O Hf O Hf Hf O O Hf O O O Hf O Hf Hf O Pr O O O O Pr Mo O O Mo O Mo O O O O O Pr O Mo Pr O O O O", "tags": "00001100011011111111101000011110101011010100110101001100111000000000110012211121221212212221111111212211222122122122121112221111221221122122211111111111111111111111111111", "positions_angstrom": [[4.75, 7.036, 8.589], [2.42, 5.132, 5.843], [0.911, 1.338, 6.108], [9.968, 1.146, 5.339], [8.179, 0.784, 11.911], [7.229, 5.563, 9.213], [4.015, 5.354, 6.221], [6.361, 6.863, 8.799], [9.177, 10.267, 5.772], [10.228, 8.009, 9.826], [5.671, 0.503, 11.907], [8.077, 5.046, 7.942], [1.792, 3.569, 12.777], [4.274, 0.623, 11.042], [6.088, 4.5, 9.567], [0.099, 8.182, 11.416], [10.321, 9.721, 11.892], [9.636, 7.149, 12.234], [4.544, 0.655, 9.397], [2.121, 8.84, 9.249], [1.953, 4.688, 9.339], [4.184, 5.686, 7.83], [2.933, 8.401, 10.585], [8.884, 2.545, 8.054], [4.571, 6.675, 5.432], [6.017, 2.934, 6.196], [1.333, 4.062, 6.436], [6.7, 1.653, 11.323], [1.709, 7.834, 11.568], [7.636, 5.464, 13.114], [3.635, 9.628, 11.29], [9.097, 10.41, 7.412], [0.502, 3.499, 11.795], [2.568, 8.235, 5.452], [2.67, 1.726, 14.505], [8.727, 3.839, 7.08], [1.773, 9.298, 14.858], [7.039, 1.341, 9.719], [7.56, 3.459, 5.991], [8.821, 5.752, 11.992], [10.188, 4.301, 6.443], [5.168, 2.557, 10.853], [1.618, 2.688, 5.602], [0.97, 7.788, 8.804], [1.506, 6.238, 9.045], [9.694, 0.625, 11.358], [4.386, 8.223, 7.528], [10.422, 1.982, 11.91], [6.209, 0.022, 7.448], [9.824, 0.641, 9.782], [0.701, 8.116, 7.27], [10.209, 9.089, 5.251], [0.886, 3.939, 10.301], [2.992, 2.516, 13.09], [6.171, 10.5, 5.818], [0.667, 1.459, 7.708], [8.179, 5.787, 10.508], [3.395, 4.451, 10.069], [4.045, 7.316, 10.037], [5.818, 1.536, 5.356], [7.659, 10.104, 5.242], [1.819, 3.884, 7.958], [4.148, 8.184, 5.906], [5.887, 1.155, 8.557], [1.2, 8.951, 5.966], [4.926, 4.071, 5.803], [9.696, 1.158, 8.298], [5.078, 9.391, 5.316], [9.844, 4.532, 12.22], [4.895, 4.098, 10.55], [1.77, 10.483, 5.978], [5.759, 2.565, 7.766], [6.957, 7.9, 20.819], [4.52, 2.697, 24.056], [0.52, 9.701, 22.468], [6.894, 4.523, 20.732], [4.099, 2.645, 18.605], [5.714, 9.687, 20.401], [7.186, 7.947, 22.953], [3.034, 7.903, 17.157], [4.523, 6.196, 24.055], [3.377, 0.948, 24.478], [4.409, 0.674, 20.046], [5.819, 7.946, 24.425], [5.81, 8.929, 16.232], [0.522, 6.199, 22.467], [5.771, 9.7, 22.469], [8.498, 8.231, 16.964], [0.568, 4.447, 24.422], [8.296, 2.697, 22.664], [8.299, 6.197, 22.662], [2.924, 4.406, 18.889], [9.303, 6.222, 18.842], [9.593, 4.431, 20.574], [9.638, 0.97, 20.603], [5.542, 6.15, 20.34], [6.518, 3.242, 14.876], [1.668, 0.961, 20.77], [8.627, 4.447, 24.475], [0.232, 6.161, 20.371], [5.768, 2.698, 22.469], [3.379, 7.948, 24.477], [6.824, 2.716, 18.824], [1.65, 7.901, 20.864], [0.517, 2.696, 22.465], [9.772, 2.696, 24.052], [3.376, 4.448, 24.48], [4.38, 4.342, 20.427], [5.818, 4.446, 24.425], [9.775, 9.696, 24.056], [6.928, 0.947, 20.766], [9.772, 6.196, 24.052], [0.57, 0.948, 24.424], [8.182, 4.411, 19.05], [1.935, 4.447, 22.952], [3.049, 9.698, 22.665], [2.724, 1.052, 18.891], [5.771, 6.197, 22.468], [4.455, 8.148, 20.316], [9.661, 7.956, 20.63], [1.498, 6.306, 18.771], [8.629, 0.949, 24.48], [4.522, 9.698, 24.054], [7.185, 0.947, 22.954], [8.254, 4.62, 16.971], [0.288, 9.728, 20.383], [8.236, 7.937, 19.156], [9.38, 9.705, 18.893], [3.046, 2.698, 22.667], [3.05, 6.196, 22.665], [5.462, 2.626, 20.231], [5.819, 0.949, 24.427], [1.935, 0.947, 22.95], [2.82, 7.82, 19.179], [4.064, 6.185, 18.926], [8.297, 9.698, 22.671], [1.937, 7.947, 22.951], [4.337, 3.26, 13.635], [8.628, 7.944, 24.479], [0.57, 7.949, 24.423], [7.185, 4.447, 22.951], [1.601, 2.71, 18.861], [8.22, 0.989, 19.069], [0.242, 2.723, 20.357], [9.657, 3.568, 14.734], [4.32, 2.678, 16.033], [9.328, 2.68, 18.794], [0.634, 4.294, 17.018], [1.789, 9.622, 18.918], [3.112, 1.509, 11.839], [0.736, 8.063, 16.649], [6.083, 4.45, 13.511], [3.618, 4.619, 16.924], [7.733, 0.763, 16.925], [9.804, 4.735, 16.038], [5.221, 4.935, 11.938], [1.416, 0.422, 15.405], [6.84, 9.598, 18.761], [1.653, 4.499, 20.743], [2.813, 0.941, 16.857], [6.691, 6.328, 18.684], [0.391, 10.431, 16.765], [8.307, 1.759, 14.146], [7.076, 2.883, 12.398], [7.447, 9.554, 16.32], [4.921, 6.64, 16.746], [5.385, 5.627, 14.612], [0.106, 1.003, 14.412], [10.175, 6.386, 15.454], [7.925, 9.85, 14.679]]}, "notes_on_the_results": {"known_limit": "Where our DFT code holds a lanthanide's 4f shell in the core, it uses pslibrary's PAW files with an added f projector. That projector was set by agreement with VASP, so a repeat in VASP isn't wholly independent. "}, "run_times": ["melt and quench of 2 cells with the learned potential PET-MAD, 64 runs (170 atoms): 4,188 to 8,327 s each on 4 vCPUs (AMD EPYC).", "r²SCAN relaxation in our DFT code, 128 runs (170 atoms): 178 to 1,289 s each on 16 vCPUs (AMD EPYC, Intel Xeon).", "HSE06 single point in our DFT code, 4 runs (170 atoms): 519 to 1,327 s each on 16 vCPUs (AMD EPYC, Intel Xeon)."]}